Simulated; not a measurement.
{"formula": "La2Rh4Bi3", "space_group": "Cmce", "property": "electric field gradients and quadrupole couplings", "method": {"name": "r²SCAN", "program": "dft", "known_error": "In our tests on 74 crystals, 83 quadrupole couplings of various elements lay typically 10% from the measured ones, and within 25% four times in five, though small ones can be far off."}, "notes": ["The gradients are for atoms at rest. Vzz is the tensor's principal value of largest size. A coupling is the size of eQVzz/h, for the isotope's tabulated quadrupole moment Q (Stone, IAEA, INDC(NDS)-0833, 2021, and for Bi arXiv:2503.19488). A site's number counts its element's sites in the structure's order. The gradients are calculated with harder PAW data than usual, which can change the gradients at elements other than Bi by about a tenth.", "Spin–orbit coupling is left out, which can move the gradients at and beside Bi. In our tests it moved some heavy elements' by next to nothing, and Bi's in Bi₂Se₃ by over half."], "caution": "Some of these results are doubtful; see the notes after them.", "values": {"sites": {"La": {"Vzz_1e21_V_per_m2": 8.34, "asymmetry": 0.51, "isotope": "139La", "quadrupole_coupling_size_MHz": 41.6, "highest_NQR_line_MHz": 8.67}, "Rh1": {"Vzz_1e21_V_per_m2": 13.1, "asymmetry": 0.15}, "Rh2": {"Vzz_1e21_V_per_m2": 0.82, "asymmetry": 0.2}, "Bi1": {"Vzz_1e21_V_per_m2": 11.1, "asymmetry": 0.61, "Vzz_axis": "at 89° to its shortest bond (to Rh)", "isotope": "209Bi", "quadrupole_coupling_size_MHz": 113, "highest_NQR_line_MHz": 18.3}, "Bi2": {"Vzz_1e21_V_per_m2": -32.1, "asymmetry": 0.95, "Vzz_axis": "along b (towards a neighbouring Rh)", "isotope": "209Bi", "quadrupole_coupling_size_MHz": 327, "highest_NQR_line_MHz": 50.4}}}, "structure": {"cell": {"a": 6.388, "b": 16.88, "c": 7.358}, "sites": [["La", "8f", 0, 0.1016, 0.4257], ["Rh", "8e", 0.25, 0.4243, 0.25], ["Rh", "8f", 0, 0.1657, 0.018], ["Bi", "4a", 0, 0, 0], ["Bi", "8e", 0.25, 0.2599, 0.25]], "relaxed_in": "r²SCAN", "starting_structure": "a calculated one from the Alexandria database"}, "ground_state": {"method": "r²SCAN", "program": "dft", "energy_above_hull_meV_per_atom": 43, "magnetic_order": "none"}, "notes_on_the_results": {"notes": ["By Löwdin's projections, Bi1's p orbital along the axis of Vzz holds 1.12 electrons, and the two across it 1.16 each on average; Bi2's p orbital along the axis of Vzz holds 1.16 electrons, and the two across it 1.04 each on average. These counts move charge from anions to cations, so they compare only between sites with like neighbours, and to about 0.03 electron. In our tests an imbalance of under 0.2 electron followed the gradient poorly.", "At La, Rh1 and Rh2, a coarser mesh of k-points may change the gradient by up to a quarter, or by 0.04 × 10²¹ V/m² where it is small.", "Where the asymmetry is near 1, Vzz's sign and axis say little."]}, "run_times": {"this_property": ["r²SCAN single point with electric field gradients, 2 runs (18 atoms, 800 eV cutoff): 99 s (216 k-points) and 2.3 min (480 k-points) on 16 vCPUs (Intel Xeon).", "r²SCAN single point (18 atoms, 216 k-points): 31 s on 16 vCPUs (Intel Xeon).", "Together these used 71 vCPU-minutes."]}}